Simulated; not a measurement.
{"formula": "K3Na2I3Br2", "space_group": "I4/mmm", "property": "effective masses", "method": {"name": "r²SCAN+rVV10 without spin–orbit coupling or phonons, as the bare bands' conductivity masses, averaged over each edge's carriers at 300 K", "program": "The DFT code and BoltzTraP2 26.3.1", "known_error": "We have no test on bands as narrow as its holes', whose masses depend strongly on the functional, and whose real carriers often hop as small polarons, while in our tests the electrons' masses of 12 semiconductors were 8% off HSE06's."}, "notes": ["A carrier's mass is the harmonic mean over directions.", "The distance to the next band is the least at one k-point, among the states within 0.1 eV of the edge.", "Spin–orbit coupling on its heavy atoms can change the masses markedly.", "Spin–orbit coupling splits a degenerate valence top, and can make the holes' density-of-states mass lighter.", "Values are capped at 50 mₑ. A heavier mass is only rough, and the interpolation's noise can make it far too light.", "The remaining notes are on the crystal's structure and ground state.", "The gap of a halide in r²SCAN+rVV10 is typically 25 to 35% too narrow, by our tests.", "With spin–orbit coupling a gap in r²SCAN+rVV10 is usually too narrow, so it needn't be nearer the real one than the gap without."], "structure": {"cell": {"a": 5.074, "c": 30.818}, "sites": [["K", "2a", 0, 0, 0], ["K", "4e", 0, 0, 0.3898], ["Na", "4d", 0, 0.5, 0.25], ["I", "2b", 0, 0, 0.5], ["I", "4e", 0, 0, 0.1172], ["Br", "4e", 0, 0, 0.2865]], "relaxed_in": "r²SCAN+rVV10", "starting_structure": "a calculated one from the Alexandria database"}, "values": {"electron_mass_mₑ": 0.41, "electron_masses_by_direction_mₑ": {"in the ab plane": 0.4, "along c": 0.44}, "electron_density_of_states_mass_mₑ": 0.4, "effective_density_of_conduction_states_at_300_K_per_cm3": 6.3e+18, "conduction_bottom_at": "Γ", "distance_to_the_next_conduction_band_eV": 0.85, "hole_mass_mₑ": 3.2, "hole_masses_by_direction_mₑ": {"in the ab plane": 2.2, "along c": "over 50"}, "hole_density_of_states_mass_mₑ": 5.6, "effective_density_of_valence_states_at_300_K_per_cm3": 3.4e+20, "valence_top_at": "Γ", "distance_to_the_next_valence_band_eV": 0.0}, "ground_state": {"method": "r²SCAN+rVV10", "program": "dft", "energy_above_hull_meV_per_atom": 81, "magnetic_order": "none"}, "notes_on_the_results": {"notes": ["Holes, whose edge lies at Γ: 2.17 mₑ in the ab plane and 250 along c, with a harmonic mean of 3.24. Their density-of-states mass, with all bands and valleys, is 5.63 mₑ. Two bands meet at the edge, to within 5 meV."]}, "run_times": {"this_property": ["r²SCAN+rVV10 single point with band energies, 2 runs (10 atoms, 25 k-points): 11 s (bands at 21 k-points) and 16 s (bands at 19 k-points) on 4 vCPUs (Intel Xeon).", "r²SCAN+rVV10 single point with band energies, 4 runs (10 atoms, 25 k-points): from 12 s (bands at 57 k-points) to 26 s (bands at 320 k-points) on 16 vCPUs (Intel Xeon), summing to 68 s.", "BoltzTraP2, band interpolation and Boltzmann transport (10 atoms, 9 bands, 150 irreducible k-points): 7 s on 4 vCPUs (AMD EPYC).", "Together these used 20 vCPU-minutes."]}}